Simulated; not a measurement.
{"formula": "Hg2NpO4", "space_group": "P-1", "property": "magnetic ground state among collinear orders", "method": {"name": "r²SCAN+rVV10", "program": "dft", "known_error": "On compounds of Ce, Yb and the actinides in our tests, it told rightly whether a magnet has a net moment or is an antiferromagnet in 29 of 41, and gave moments to 30 of 43 that have no magnetic order."}, "notes": ["The moments are spins alone, and a site's is that within a sphere whose radius is about 0.4 of its atom's shortest bond.", "A label such as O1 counts that element's sites, in the structure's order.", "The values with spin–orbit coupling rest on a further run, with no atom moved and the spins started along c. All the others leave it out. A small change in an actinide's spin doesn't show that the coupling matters little.", "A partly filled 5f shell has several states in r²SCAN, and a calculation can end in one that is up to 0.1 eV per atom above the lowest, with another gap and another ranking of the magnetic orders.", "The moments on neptunium are the spins alone, without the orbital moment, which opposes the spin and is usually as large or larger. The real moments on neptunium, and their order, may be quite different, or they may vanish.", "r²SCAN puts the filled 5f levels of neptunium too high and the empty ones too low, so the real gap may be much wider than r²SCAN's, as it was by 1.5 to 2 eV in our tests of three dioxides.", "With spin–orbit coupling a gap in r²SCAN+rVV10 is usually too narrow, so it needn't be nearer the real one than the gap without."], "caution": "Some of these results are doubtful; see the notes after them.", "values": {"magnetic_order": "antiferromagnetic", "kind_of_order_is_decided_in_this_method": true, "net_moment_μB_per_formula_unit": 0.0, "site_moments_μB": {"Np": [0.98, -0.98], "O1": [0.04, -0.04], "O2": [0.03, -0.03]}, "with_spin_orbit": {"sizes_of_spin_moments_μB": {"Np": 0.9}}, "without_it_on_the_same_k_points": {"sizes_of_spin_moments_μB": {"Np": 0.98}}, "list_of_orders": [{"order": "the ground state's order (spins opposed in all of the Np–Np pairs at 3.42 Å, all at 5.40 Å, half at 6.82 Å and none at 6.84 Å)", "energy_meV_per_magnetic_atom": -7.7}, {"order": "spins opposed in all of the Np–Np pairs at 3.42 Å, none at 5.40 Å, half at 6.82 Å and none at 6.84 Å", "energy_meV_per_magnetic_atom": -7.4}, {"order": "spins opposed in half of the Np–Np pairs at 3.42 Å, all at 5.40 Å, 3/4 at 6.82 Å and all at 6.84 Å", "energy_meV_per_magnetic_atom": -3.8}, {"order": "spins opposed in none of the Np–Np pairs at 3.42 Å, all at 5.40 Å, none at 6.82 Å and none at 6.84 Å", "energy_meV_per_magnetic_atom": -0.2}, {"order": "parallel spins", "energy_meV_per_magnetic_atom": 0}]}, "structure": {"cell": {"a": 3.419, "b": 5.402, "c": 6.819, "alpha": 97.54, "beta": 104.53, "gamma": 104.48}, "sites": [["Hg", "2i", 0.3069, 0.3414, 0.5924], ["Np", "1a", 0, 0, 0], ["O", "2i", 0.107, 0.9065, 0.2782], ["O", "2i", 0.413, 0.7605, 0.9157]], "relaxed_in": "r²SCAN+rVV10", "starting_structure": "a calculated one from the Alexandria database"}, "ground_state": {"method": "r²SCAN+rVV10", "program": "dft", "energy_above_hull_meV_per_atom": 14}, "notes_on_the_results": {"notes": ["By their coarse meshes of k-points, the list's energies can be several meV off.", "Spins are opposed in all of the Np–Np pairs at 3.42 Å. The spins form alternating (−1 1 1) layers, 3.0 Å apart.", "This is the lowest state found from 14 collinear starts. The list's distances and energies, per Np, are from rougher runs with fewer k-points, on the structure relaxed from parallel spins. With the two compared states relaxed and with the full k-points, this state lies 7.5 meV per Np below parallel spins. The list leaves out further states, from −0.1 up."]}}